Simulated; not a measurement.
{"formula": "Y2Rh5SiB2", "space_group": "P4/mbm", "property": "orbital make-up of the electronic states", "method": {"name": "r²SCAN, with Löwdin's projections of the states", "program": "our DFT code", "known_error": "In our tests on 61 crystals, our DFT code and VASP agreed within 0.05 eV on a centre and 1 point on a share nine times in ten, but another choice of orbitals often changes a share by 10 to 60% of itself, and typically moves a centre by 0.1 eV, or by 0.3 for an early metal's d and 0.7 for a metal's p."}, "notes": ["Our DFT code projects the states on free atoms' orbitals, made orthogonal by Löwdin's method, and our own script averages over energy, so counts and shares are approximate.", "A shell's centre is the mean energy of the middle 80% of its filled states, over all its element's atoms, and its marks are the means around their 10% and 90% points. Its count includes its share of the bonds, so a formally empty shell has one too.", "Energies are from the Fermi level, and states are counted down to −12 eV, or −17 for Y 4d, Si 3p and B 2p. A shell may have gaps between its marks, so its centre is a mean and needn't be a level. Weight in a distant band can pull a mark far out, and the centre too.", "Densities of states are of both spins, and are converged to about 5%, except beside narrow peaks and in dips. Those at the Fermi level are averaged over about 0.1 eV, so beside a steep edge they take in its tail.", "The rest of the states lies in shells that aren't named, such as most elements' outer s, or in no orbital, as between the atoms. Most metals' empty p shells aren't projected on, so their neighbours' counts and shares take in part of that weight.", "The d shell of Y is wide enough to take in part of the neighbours' states, so its weight in the filled states and at the Fermi level can be too high."], "structure": {"cell": {"a": 9.308, "c": 3.204}, "sites": [["Y", "4g", 0.1759, 0.6759, 0], ["Rh", "2c", 0, 0.5, 0.5], ["Rh", "8j", 0.069, 0.215, 0.5], ["Si", "2a", 0, 0, 0], ["B", "4g", 0.3783, 0.8783, 0]], "relaxed_in": "r²SCAN", "starting_structure": "a calculated one from the Alexandria database"}, "values": {"filled_shells": {"Y 4d": {"electrons_per_atom": 2.1, "centre_eV": -3.51, "lower_mark_eV": -7.2, "upper_mark_eV": -1.0}, "Rh 4d": {"electrons_per_atom": 8.3, "centre_eV": -3.21, "lower_mark_eV": -5.5, "upper_mark_eV": -1.4}, "Si 3p": {"electrons_per_atom": 2.8, "centre_eV": -3.99, "lower_mark_eV": -6.3, "upper_mark_eV": -1.2}, "B 2p": {"electrons_per_atom": 2.4, "centre_eV": -4.25, "lower_mark_eV": -6.1, "upper_mark_eV": -1.3}}, "states_at_the_fermi_level_per_eV_per_atom": 0.19, "mean_states_per_eV_per_atom_in_ranges_from_the_fermi_level": {"−1.5 to 0 eV": 0.4, "−0.3 to 0 eV": 0.23, "0 to 0.3 eV": 0.22, "0 to 1.5 eV": 0.42}, "shares_at_the_fermi_level_percent": {"Rh 4d": 56, "Y 4d": 13, "B 2p": 12, "Si 3p": 6, "the rest": 13}, "states_at_the_fermi_level_per_eV_per_atom_of_its_element": {"Y 4d": 0.13, "Rh 4d": 0.22, "Si 3p": 0.12, "B 2p": 0.11}}, "ground_state": {"method": "r²SCAN", "program": "our DFT code", "energy_above_hull_meV_per_atom": 42, "magnetic_order": "none"}, "notes_on_the_results": {"notes": ["Within 1.5 eV of the Fermi level the density of states, per eV and atom and averaged over about 0.1 eV, is highest (0.81) at +1.40 eV. Within 1.5 eV of the Fermi level it is lowest (0.18) at −0.05 eV."]}, "run_times": {"this_property": ["Our DFT code, r²SCAN single point with density of states (20 atoms, 176 k-points, 980-point k-mesh for the density of states): 50 s on 16 vCPUs (Intel Xeon)."]}}